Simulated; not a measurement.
{"formula": "Ti4InC", "space_group": "Cmcm", "property": "Bader charges", "method": {"name": "r²SCAN, with Bader's analysis of the density", "program": "our DFT code", "known_error": "In our tests on over 100 crystals, our DFT code's and VASP's mean charges of an element differed by 0.01 e in the median, and by about 0.3 e at most, in perchlorates, where our DFT code's match a calculation with all the electrons."}, "notes": ["Sites are numbered by element in the order of the structure's list, and are given only where an element's atoms differ by 0.05 e or more.", "A Bader charge is not an oxidation state: in a salt it's usually smaller, and in an alloy it also counts how the atoms share the space.", "Our own script averages the atoms' charges, and gives any maximum of the density on a bond between two like atoms of a non-metal or metalloid to those atoms.", "Electrons between the atoms, as in an electride, count as an atom's unless the density has a maximum there.", "The remaining notes are on the crystal's structure and ground state.", "r²SCAN can give a metal moments that are too large, or that the real one lacks, and can choose the wrong order."], "structure": {"cell": {"a": 4.373, "b": 14.56, "c": 5.946}, "sites": [["Ti", "4a", 0, 0, 0], ["Ti", "4c", 0, 0.3947, 0.25], ["Ti", "8f", 0, 0.2006, 0.5029], ["In", "4c", 0, 0.6077, 0.25], ["C", "4c", 0, 0.9002, 0.25]], "relaxed_in": "r²SCAN", "starting_structure": "a calculated one from the Alexandria database"}, "values": {"mean_charges_e": {"Ti": 0.96, "In": -1.51, "C": -2.33}, "charges_of_unlike_sites_e": {"Ti1": 1.31, "Ti2": 1.15, "Ti3": 0.69}, "mean_basin_volumes_Å3": {"Ti": 13.0, "In": 28.4, "C": 14.3}}, "ground_state": {"method": "r²SCAN", "program": "our DFT code", "energy_above_hull_meV_per_atom": 77, "magnetic_order": "antiferromagnetic"}, "run_times": {"this_property": ["Our DFT code, r²SCAN single point with Bader charges (12 atoms, 480 k-points, spin-polarised): 55 s on 16 vCPUs (AMD EPYC)."]}}